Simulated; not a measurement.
{"formula": "WNi15Al4", "space_group": "P4/mmm", "property": "orbital make-up of the electronic states", "method": {"name": "r²SCAN, with Löwdin's projections of the states", "program": "our DFT code", "known_error": "In our tests on 61 crystals, our DFT code and VASP agreed within 0.05 eV on a centre and 1 point on a share nine times in ten, but another choice of orbitals often changes a share by 10 to 60% of itself, and typically moves a centre by 0.1 eV, or by 0.3 for an early metal's d and 0.7 for a metal's p."}, "notes": ["Our DFT code projects the states on free atoms' orbitals, made orthogonal by Löwdin's method, and our own script averages over energy, so counts and shares are approximate.", "A shell's centre is the mean energy of the middle 80% of its filled states, over all its element's atoms, and its marks are the means around their 10% and 90% points. Its count includes its share of the bonds, so a formally empty shell has one too.", "Energies are from the Fermi level, and states are counted down to −12 eV, or −17 for W 5d and Al 3p. A shell may have gaps between its marks, so its centre is a mean and needn't be a level. Weight in a distant band can pull a mark far out, and the centre too.", "Densities of states are of both spins, and are converged to about 5%, except beside narrow peaks and in dips. Those at the Fermi level are averaged over about 0.1 eV, so beside a steep edge they take in its tail.", "The rest of the states lies in shells that aren't named, such as most elements' outer s, or in no orbital, as between the atoms. Most metals' empty p shells aren't projected on, so their neighbours' counts and shares take in part of that weight.", "These states are calculated without spin–orbit coupling, which would split W 5d."], "caution": "The crystal's structure or ground state is in some doubt; see the notes after the results.", "structure": {"cell": {"a": 3.547, "c": 17.625}, "sites": [["W", "1a", 0, 0, 0], ["Ni", "1c", 0.5, 0.5, 0], ["Ni", "2e", 0, 0.5, 0.5], ["Ni", "2h", 0.5, 0.5, 0.201], ["Ni", "2h", 0.5, 0.5, 0.4003], ["Ni", "4i", 0, 0.5, 0.1005], ["Ni", "4i", 0, 0.5, 0.3018], ["Al", "2g", 0, 0, 0.2054], ["Al", "2g", 0, 0, 0.4009]], "relaxed_in": "r²SCAN", "starting_structure": "a calculated one from the Alexandria database"}, "values": {"filled_shells": {"W 5d": {"electrons_per_atom": 5.0, "centre_eV": -4.19, "lower_mark_eV": -6.0, "upper_mark_eV": -1.6}, "Ni 3d": {"electrons_per_atom": 8.9, "centre_eV": -2.18, "lower_mark_eV": -4.1, "upper_mark_eV": -0.8}, "Al 3p": {"electrons_per_atom": 2.4, "centre_eV": -4.36, "lower_mark_eV": -7.4, "upper_mark_eV": -1.8}}, "states_at_the_fermi_level_per_eV_per_atom": 0.43, "mean_states_per_eV_per_atom_in_ranges_from_the_fermi_level": {"−1.5 to 0 eV": 1.62, "−0.3 to 0 eV": 0.46, "0 to 0.3 eV": 0.51, "0 to 1.5 eV": 0.55}, "shares_at_the_fermi_level_percent": {"Ni 3d": 79, "Al 3p": 7, "W 5d": 5, "the rest": 9}, "states_at_the_fermi_level_per_eV_per_atom_of_its_element": {"W 5d": 0.46, "Ni 3d": 0.45, "Al 3p": 0.14}}, "ground_state": {"method": "r²SCAN", "program": "our DFT code", "energy_above_hull_meV_per_atom": 1, "magnetic_order": "ferromagnetic", "kind_of_order_is_decided_in_this_method": false}, "notes_on_the_results": {"notes": ["Within 1.5 eV of the Fermi level the density of states, per eV and atom and averaged over about 0.1 eV, is highest (2.69) at −1.30 eV. Within 1.5 eV of the Fermi level it is lowest (0.33) at the upper end of that range.", "The remaining notes are on the crystal's structure and ground state.", "The magnetic order is undecided, since the lowest states are too close to rank with confidence. DFT often gives a metal weak moments that the real one lacks, so this one's may not be real."]}, "run_times": {"this_property": ["Our DFT code, r²SCAN single point with density of states (20 atoms, 300 k-points, 1,444-point k-mesh for the density of states, spin-polarised): 3.1 min on 16 vCPUs (Intel Xeon)."]}}